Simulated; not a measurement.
{"material": "amorphous Mg₀.₇Si₀.₃O₁.₃ on 4H-SiC", "family": "amorphous insulators on GaN and silicon carbide", "design": {"channel": "4H-SiC", "host": "Mg", "guest": "Si", "share": 0.3, "nitrogen": 0}, "what": "band alignment of amorphous Mg₀.₇Si₀.₃O₁.₃ on 4H-SiC(0001)", "method": "The line-up is the mean of 10 stacks in r²SCAN, and the insulator's edges are the median of 6 vibrating cells in dielectric-dependent PBE0. All were quenched with the learned potential PET-MAD. The channel's edges are HSE06's, with spin–orbit coupling. The code is our DFT code, but for the channel's lattice and spin–orbit shift and the permittivity, which are VASP's. The interfaces are abrupt, with no interlayer. A stack has a gap if r²SCAN gives it over 0.3 eV at its one k-point. The others are averaged in, and the barriers are unsound if they are the majority. The optical permittivity is from r²SCAN in VASP.", "check_against_measurements": {"summary": "Barriers for holes were compared with 18 photoemission values from three groups, mostly of simple oxides on GaN. A change of insulator within one group's values was 0.63 eV off, against 1.03 eV for predicting no change, but among the metal oxides alone it was hardly better than predicting no change. Barriers for electrons failed the same check (1.6 eV off, no better than no change), and oxynitrides, the interface's own dipole and the other properties are unchecked.", "properties": {"barrier for holes": {"bar": "missed, with an error in a change of 0.63 eV, where 0.5 was allowed and predicting no change gives 1.03", "least_change_taken_as_resolved": "0.65 eV"}}, "failed": {"barrier for electrons": "an error in a change of 1.63 eV, against a bar of 0.50 and 1.60 for predicting no change"}}, "known_limit": "Against 12 measured cases on GaN and SiC, ten of this method's conduction edges were within about 0.8 eV, as often high as low. MgO's was about 3 eV too low, and that of an oxide of Al and Ti 1.5 eV too high. So a change in the barrier for electrons between insulators was no better than predicting none.", "caveats": ["By our own rule, a cell is partly crystallised if its cations' strongest Bragg peak is over half a perfect crystal's. Glassy ones have 0.15 to 0.4 of it, and some lie between.", "The hybrid's gaps of these glasses can miss those of real films by about 2 eV either way. Silica's is 9.9 eV against a measured 8.9 (Afanas'ev and Stesmans, 2000), and MgO's barriers on GaN are 2.3 eV for holes and 0.1 for electrons, against a measured 1.2 and 2.8 (Supardan and colleagues, 2019)."], "why_null": "On GaN, this method put the conduction edge about 3 eV too low for MgO, and 1.5 eV too high for an oxide of Al and Ti, so it gives no barrier for electrons for insulators like those.", "percent_of_stacks_with_a_gap": 100.0, "channel_gap_ev": 3.137, "values": {"electron_barrier_ev": null, "hole_barrier_ev": 3.084, "insulator_gap_ev": 7.026, "density_g_cm3": 2.801, "optical_permittivity": 2.596}, "standard_errors_of_sampling": {"electron_barrier_ev": null, "hole_barrier_ev": 0.224, "insulator_gap_ev": 0.062, "density_g_cm3": 0.025, "optical_permittivity": 0.015}, "partly_crystallised_but_counted_with_the_rest": {"stacks": "0 of 10", "cells_of_the_glass": "0 of 6"}, "definitions": "The barrier for holes is the channel's valence edge less the insulator's, and that for electrons is the insulator's conduction edge less the channel's. By our own rule, the glass's valence edge passes over one filled level for every 20 anions, which in oxides usually puts it 0.2 to 0.7 eV under the highest, and with nitrogen can put it further. Its conduction edge passes over up to as many empty levels that are spread over fewer than ten atoms.", "run_times": ["r²SCAN and HSE06 on the channel's crystal in our DFT code (8 atoms): 8 s on 16 vCPUs (Intel Xeon).", "melt, quench and vibrations of the glass with PET-MAD, 6 runs (124 atoms): 2,793 to 3,827 s each on 4 vCPUs (AMD EPYC).", "r²SCAN relaxation of the glass in our DFT code, 6 runs (124 atoms): 147 to 289 s each on 16 vCPUs (AMD EPYC, Intel Xeon).", "levels of the glass in our DFT code, once with HSE06 and twice with dielectric-dependent PBE0, 6 runs (124 atoms): 283 to 440 s each on 16 vCPUs (AMD EPYC, Intel Xeon).", "melt and quench of the insulator on the channel with PET-MAD, 10 runs (295 atoms): 744 to 2,264 s each on 16 vCPUs (AMD EPYC, Intel Xeon).", "r²SCAN relaxation of the stack in our DFT code, 10 runs (391 atoms): 143 to 557 s each on 16 vCPUs (AMD EPYC, Intel Xeon)."]}